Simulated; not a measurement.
{"fragment": "CH3Cl", "formula": "CH3Cl", "face": "Ru(0001)", "about": "Part of a network of reactions for the thermal atomic layer deposition of Ru on itself. The slab was cut from the crystal at rev-vdW-DF2's lattice (a = 2.711, c = 4.276 Å), and is 6.4 Å thick, with its lowest 50% of atoms held. In rev-vdW-DF2's tests of this slab with Cl, CO and an adatom, a finer k-mesh than the energies' moved an energy of adsorption by up to 0.01 eV (0.5%), a wider cell (where the site was the same) by 0.01 eV (0.6%), and more held layers by 0.07 eV (3.3%), where the percentages are of those energies' mean size.", "method": "Plane-wave PAW DFT. rev-vdW-DF2 made the structures and vibrations, from starts that learned potentials proposed, and r²SCAN+rVV10, optB88-vdW and RPBE are single points on those structures. optB88-vdW is close kin to rev-vdW-DF2, so their agreement shows little, and RPBE has no dispersion, so it binds large fragments too weakly. A star marks what is adsorbed. Each fragment is alone in its cell on a clean face, where a film that grows is crowded and rough. Energies are electronic, with no zero-point energy unless they say so. The slab is Ru64, with its lowest 32 atoms held, in a cell of 1.02 nm² by 25 Å, with a dipole correction. Its k-mesh is 2×2 shifted for structures and 3×3 shifted for energies, which are extrapolated from a Gaussian smearing of 0.2 eV. Each energy had a search for lower electronic states. rev-vdW-DF2's also tested for a magnet, and the other methods have spin only where it found one. Free molecules and solids were relaxed in rev-vdW-DF2 too, in cells and meshes of their own, and each method has one cutoff for them and the slab. Atoms count as bonded within 1.22 times the sum of their covalent radii plus 0.1 Å, and hollows of different stacking aren't told apart. Wavenumbers are with the slab held still, so by the reduced mass the stretch of a bond to one of its atoms is too low, by up to about half where that atom is much the lighter.", "search": "The learned potential PET-MAD relaxed 40 starts, which were made by docking it at random sites. It then tried 16 changes to the lowest. Another learned potential relaxed 96 more starts. DFT relaxed 5 of the proposed structures.", "known_errors": ["Against 9 binding energies of H, O and small molecules on Ru, Rh and Ir, derived from measurements, the mean absolute error was 0.33 eV (29% of the mean size) in rev-vdW-DF2, 0.49 (43%) in r²SCAN+rVV10, 0.33 (29%) in optB88-vdW and 0.29 (25%) in RPBE. In rev-vdW-DF2, all of them were too strong. RPBE's error is mostly that of NH₃ and two alkanes, which it binds too weakly or not at all. In rev-vdW-DF2, 7 differences between them of over 0.2 eV (0.61 on average) were 25% off, and 100% had the right sign. So rev-vdW-DF2 missed our pass mark (0.2 eV and 25%, with differences under 50% off and 85% right in sign). Trends between faces are barely tested. No measured case had a halogen, a precursor or a large ligand, or was on Mo or a compound.", "A random 75 early fragments were searched again, about three times as hard and from another seed. In rev-vdW-DF2 that found a state over 0.1 eV lower (3% of a mean formation energy) in 6 of them, by at most 0.8 eV. The larger ones among them had had about 50 to 65 starts on PET-MAD, where later ones have 112."], "adsorption_energy_eV": {"reaction": "CH3Cl(g) → CH3Cl*", "rev-vdW-DF2": -0.66, "r²SCAN+rVV10": -0.8, "optB88-vdW": -0.68, "RPBE": 0.01, "range": "0.81 eV, 151% of their mean size (0.14 eV without RPBE)", "signs": "too near zero to tell"}, "formation_energy_eV": {"reaction": "CH4(g) + HCl(g) → CH3Cl* + H2(g)", "rev-vdW-DF2": 0.19, "r²SCAN+rVV10": 0.14, "optB88-vdW": 0.15, "RPBE": 0.95, "range": "0.81 eV, 227% of their mean size (0.05 eV without RPBE)", "signs": "agree"}, "desorption": {"about": "Whole, by detailed balance with an ideal gas, assuming that every collision sticks with no barrier, on 15 sites a nm². It may react sooner. The adsorbate's atoms vibrate harmonically on a rigid slab, with imaginary modes and those under 50 cm⁻¹ raised to that, which understates the entropy of what is loosely bound.", "°C": [200, 300, 400], "rev-vdW-DF2_zero_point_change_on_adsorbing_eV": 0.02, "free_energy_of_adsorption_at_10_Pa_eV": {"rev-vdW-DF2": [0.44, 0.66, 0.87], "r²SCAN+rVV10": [0.3, 0.51, 0.72], "optB88-vdW": [0.42, 0.64, 0.85]}, "log10_rate_constant_per_s": {"rev-vdW-DF2": [8.7, 9.8, 10.5], "r²SCAN+rVV10": [7.2, 8.5, 9.4], "optB88-vdW": [8.5, 9.6, 10.3], "range": [1.5, 1.3, 1.1]}, "unbound_at_this_structure_or_too_weakly_bound_for_a_rate_in": ["RPBE"]}, "in_rev-vdW-DF2": {"bonded": "Cl to 1 Ru", "bonds_to_the_slab_Å": {"Cl5–Ru(s)": [2.48]}, "own_bonds_Å": {"C1–H2": 1.1, "C1–H3": 1.1, "C1–H4": 1.09, "C1–Cl5": 1.82}, "bader_charge_e": 0.03, "bader_charges_e": {"C1": 0.09, "H2": 0.06, "H3": 0.07, "H4": 0.06, "Cl5": -0.25}, "work_function_eV": {"clean": 5.3, "with_it": 4.48}, "d_band_centre_of_the_bonded_atoms_when_clean_eV": -1.46, "largest_move_of_a_slab_atom_Å": 0.05, "wavenumbers_cm-1": "39 52 60 137 150 181 620 974 978 1299 1400 1404 2956 3060 3080", "structure_Å": "C1 0.00 0.00 3.34; H2 0.92 0.47 2.99; H3 -0.88 0.58 3.05; H4 0.02 -0.20 4.42; Cl5 -0.12 -1.62 2.52; Ru(s) -0.12 -1.39 0.05"}, "run_times": ["a search for a fragment's poses with the learned potential PET-MAD (69 atoms): 121 s on 16 vCPUs (AMD EPYC).", "relaxations with a learned potential, and not DFT (69 atoms): 12 s on one shared H100.", "rev-vdW-DF2 relaxation of a slab, 6 runs (64 to 69 atoms): 29 to 384 s each on 16 vCPUs (AMD EPYC).", "rev-vdW-DF2 single point on a slab, with a search for lower electronic states, 3 runs (64 to 69 atoms): 18 to 367 s each on 16 vCPUs (AMD EPYC).", "r²SCAN+rVV10 single point on a slab, with a search for lower electronic states, 2 runs (64 to 69 atoms): 115 to 194 s each on 16 vCPUs (AMD EPYC).", "optB88-vdW single point on a slab, with a search for lower electronic states, 2 runs (64 to 69 atoms): 35 to 74 s each on 16 vCPUs (AMD EPYC).", "RPBE single point on a slab, with a search for lower electronic states, 2 runs (64 to 69 atoms): 31 to 74 s each on 16 vCPUs (AMD EPYC).", "rev-vdW-DF2 force constants of an adsorbate by finite differences in the DFT code (69 atoms): 608 s on 16 vCPUs (AMD EPYC)."]}